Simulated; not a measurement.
{"material": "AlN with Y on 8.33% of the cation sites, as a (0001) film at -3% biaxial strain", "wanted": "its permittivity, stiffness and piezoelectric constants", "series": ["AlN with 4 X on cation sites, in a cell of 48 formula units, as a film at -3% strain: the element X changes", "AlN with 4 Y on cation sites, in a cell of 48 formula units, as a film: the strain changes", "Wurtzites with 4 Y on cation sites, in a cell of 48 formula units, as a film at -3% strain: the host changes", "AlN with n Y on cation sites, in a cell of 48 formula units, as a film at -3% strain: the number n changes"], "method": "Plane-wave PAW DFT in our DFT code, at 0 K, in a neutral periodic cell of 48 formula units, Al44Y4N48, with a smooth cutoff centred at 570 eV (510 in HSE06). Structures were searched with the learned potential PET-MAD, and relaxed on the forces of r²SCAN+rVV10. The cations are in one fixed quasi-random arrangement. The film is a bulk cell with no surfaces, whose plane is held at this strain from the same composition's stress-free wurtzite phase (positive is tensile). Its height is free. Values in r²SCAN, PBEsol and LDA are each relaxed again in that functional, on its own lattice. Gaps are between the last filled and the first empty level on four k-points that include Γ, after a search for lower electronic states, and HSE06's are on the r²SCAN+rVV10 structures. Optical permittivities and Born charges are by perturbation theory, on k-points that our DFT code refines. The ions' harmonic response, the stiffness and the Berry phases are by finite differences on the k-point (¼, ¼, ¼).", "definitions": "Permittivities are relative and at fixed strain, stiffnesses are at fixed field, and piezoelectric constants are the proper ones. All are those of one domain, with no part from moving walls, hopping defects or a change of phase. Axis 3 is c, from a cation to the anion that it bonds along c, and the tensors are averaged about it. d33f = e33/C33 and e31f = e31 − e33·C13/C33 are a clamped film's, kt² = e33²/(e33² + ε₀·ε33·C33), and the sound speed is the longitudinal one at open circuit. Stiffnesses are the slopes of the stress in the strained state, and C13 is that of σ3. The effective polar frequency is that at which one vibration with all the Born charges' strength would give the ions' part of the permittivity. The shifts are means along axis 3, for a field or a strain along it, and linearity is tested only there. Coordinations are Hoppe's effective ones.", "known_errors": ["Mean errors of r²SCAN+rVV10 against measurements at room temperature, with marks that were set beforehand: undoped wurtzites' stiffness, 5% on 15 values (mark 10%); undoped wurtzites' piezoelectric constants, 17% on 6 values (mark 20%); undoped wurtzites' static permittivity, 8% on 5 values (mark 15%); AlScN's stiffness, 5% on 14 values (mark 10%) and 8% on 6 changes with doping (mark 50%); AlScN's piezoelectric constants e, 10% on 11 values (mark 20%) and 22% on 2 changes with doping (mark 50%); AlScN's piezoelectric constants d, 13% on 7 values (mark 30%); d33 in wurtzite alloys other than AlScN, 57% on 4 values (mark 30%), which misses; their gain in d33, 37% on 6 changes with doping (mark 50%); AlN alloys' coupling, 36% on 7 values (mark 30%) and 65% on 2 changes with doping (mark 50%), which misses; AlN alloys' sound speed, 6% on 5 values (mark 7%) and 20% on 3 changes with doping (mark 50%); AlN alloys' static permittivity, 19% on 8 values (mark 20%); wurtzites' optical permittivity, 12% on 11 values (mark 10%) and 37% on 5 changes with doping (mark 50%), which misses.", "For AlN and its alloys alone, the sizes were off by these amounts: static permittivity −35 to +15% (9 values); constants e −13 to +24% (14 values); constants d −22 to +28% (9 values); coupling −4 to +94% (7 values); stiffness −16 to +14% (19 values); optical permittivity −6 to −3% (3 values).", "Most alloys' measured values are films' or resonators', and laboratories differ by up to about half, so that error may not all be the method's. Strained films, GaN's piezoelectric constants and hosts other than AlN, GaN and ZnO weren't checked against measurements.", "Against denser k-meshes, in three alloys, the semilocal permittivities, stiffnesses and e33 moved by 0.2% at most, and the shears' e by under 2%.", "In 8 polar cells VASP, along our DFT code's patterns of shifts, differed on average by 12.6% in the ions' part of ε33, 1.2% in e33 and 0.3% in C33.", "In 12 nitride alloys, the standard deviation between two or three quasi-random arrangements was 0 to 8% in e33, 1 to 12% in d33f and 0 to 5% in ε33."], "phases": {"wurtzite": {"static_permittivity_33": {"r²SCAN+rVV10": 9.61, "r²SCAN": 9.65, "PBEsol": 10.22, "LDA": 9.97}, "static_permittivity_11": {"r²SCAN+rVV10": 8.13, "r²SCAN": 8.14, "PBEsol": 8.67, "LDA": 8.5}, "optical_permittivity_33": {"r²SCAN+rVV10": 4.65, "r²SCAN": 4.63, "PBEsol": 5.07, "LDA": 4.98}, "optical_permittivity_11": {"r²SCAN+rVV10": 4.42, "r²SCAN": 4.41, "PBEsol": 4.82, "LDA": 4.74}, "e33_C_per_m2": {"r²SCAN+rVV10": 1.14, "r²SCAN": 1.09, "PBEsol": 1.18, "LDA": 1.25}, "e31_C_per_m2": {"r²SCAN+rVV10": -0.8, "r²SCAN": -0.78, "PBEsol": -0.82, "LDA": -0.84}, "e15_C_per_m2": {"r²SCAN+rVV10": -0.6, "r²SCAN": -0.58, "PBEsol": -0.61, "LDA": -0.64}, "d33f_pm_per_V": {"r²SCAN+rVV10": 2.84, "r²SCAN": 2.74, "PBEsol": 3.18, "LDA": 3.2}, "e31f_C_per_m2": {"r²SCAN+rVV10": -1.16, "r²SCAN": -1.12, "PBEsol": -1.21, "LDA": -1.26}, "thickness_coupling_kt2_percent": {"r²SCAN+rVV10": 3.7, "r²SCAN": 3.4, "PBEsol": 4.0, "LDA": 4.3}, "C33_GPa": {"r²SCAN+rVV10": 400, "r²SCAN": 398, "PBEsol": 372, "LDA": 390}, "C11_GPa": {"r²SCAN+rVV10": 399, "r²SCAN": 399, "PBEsol": 371, "LDA": 386}, "C12_GPa": {"r²SCAN+rVV10": 177, "r²SCAN": 175, "PBEsol": 170, "LDA": 178}, "C13_GPa": {"r²SCAN+rVV10": 126, "r²SCAN": 124, "PBEsol": 124, "LDA": 132}, "C44_GPa": {"r²SCAN+rVV10": 92, "r²SCAN": 93, "PBEsol": 82, "LDA": 85}, "sound_speed_along_c_km_per_s": {"r²SCAN+rVV10": 10.64, "r²SCAN": 10.62, "PBEsol": 10.32, "LDA": 10.46}, "gap_eV": {"r²SCAN+rVV10": 4.37, "r²SCAN": 4.39, "PBEsol": 3.67, "LDA": 3.89, "HSE06": 5.16}, "lattice_constants_A": {"r²SCAN+rVV10": [3.071, 5.123], "r²SCAN": [3.075, 5.129], "PBEsol": [3.079, 5.135], "LDA": [3.055, 5.095]}, "what_explains_them_in_r²SCAN+rVV10": {"c_over_a": 1.668, "mean_u": 0.3749, "least_and_most_buckling_of_a_column_A": [0.48, 0.71], "volume_per_cation_site_A3": 20.93, "density_g_per_cm3": 3.662, "by_element": {"Al": {"coordination": 4.0, "bond_A": 1.873, "bader_charge_e": 2.5, "born_charge_11_33_e": [2.54, 2.68], "shift_against_N_pm_per_MV_per_cm": 0.2, "shift_against_N_pm_per_percent_of_strain": 0.63}, "Y": {"coordination": 4.0, "bond_A": 2.159, "bader_charge_e": 1.95, "born_charge_11_33_e": [3.28, 3.33], "shift_against_N_pm_per_MV_per_cm": 0.31, "shift_against_N_pm_per_percent_of_strain": 2.85}, "N": {"coordination": 3.8, "bond_A": 1.88, "bader_charge_e": -2.45, "born_charge_11_33_e": [-2.6, -2.73]}}, "mean_stress_in_the_plane_GPa": -13.8, "effective_polar_frequency_11_33_per_cm": [673, 612], "ions'_part_of_the_permittivity_33": {"linear": 4.96, "between fields of ±1 MV/cm": 4.96}, "with_the_ions_clamped": {"e33_C_per_m2": -0.62, "C33_GPa": 493}, "ions'_part_of_e33_C_per_m2": {"linear": 1.76, "between strains of ±0.5%": 1.76}}}}, "changes": {"from": "AlN with Y on 8.33% of the cation sites, as a (0001) film at 0% biaxial strain", "the wurtzite phase's static permittivity along c": {"r²SCAN+rVV10": -0.65, "r²SCAN": -0.64, "PBEsol": -0.74, "LDA": -0.72, "methods_agree_on_the_sign": "yes"}, "the wurtzite phase's e33, in C/m²": {"r²SCAN+rVV10": -0.57, "r²SCAN": -0.57, "PBEsol": -0.62, "LDA": -0.62, "methods_agree_on_the_sign": "yes"}, "the wurtzite phase's d33 with its plane clamped, in pm/V": {"r²SCAN+rVV10": -2.36, "r²SCAN": -2.32, "PBEsol": -2.81, "LDA": -2.74, "methods_agree_on_the_sign": "yes"}, "the wurtzite phase's thickness coupling kt², in %": {"r²SCAN+rVV10": -5.2, "r²SCAN": -5.0, "PBEsol": -6.0, "LDA": -6.2, "methods_agree_on_the_sign": "yes"}, "the wurtzite phase's C33, in GPa": {"r²SCAN+rVV10": 71, "r²SCAN": 70, "PBEsol": 71, "LDA": 75, "methods_agree_on_the_sign": "yes"}}, "r²SCAN+rVV10_structure_of_the_wurtzite_phase": {"cell_A": [[9.214, 0.0, 0.0], [0.0, 10.639, 0.0], [0.0, 0.0, 10.247]], "fractional_positions": {"Al": "0.9982 0.0026 0.9998; 0.1645 0.2510 0.9987; 0.0017 0.1678 0.2493; 0.1586 0.4158 0.2462; 0.9941 0.9988 0.4986; 0.1589 0.2519 0.4979; 0.9994 0.1667 0.7484; 0.1615 0.4174 0.7552; 0.9975 0.5011 0.9994; 0.1636 0.7500 0.0011; 0.0026 0.6679 0.2484; 0.1609 0.9169 0.2440; 0.9927 0.4983 0.5005; 0.1591 0.7541 0.4979; 0.0018 0.6649 0.7498; 0.1604 0.9148 0.7576; 0.3319 0.0006 0.9997; 0.5006 0.2464 0.0090; 0.3291 0.1722 0.2454; 0.5069 0.4092 0.2441; 0.5076 0.2456 0.4903; 0.3297 0.1604 0.7544; 0.3293 0.5033 0.0116; 0.4967 0.7520 0.9939; 0.3282 0.6781 0.2470; 0.5003 0.9212 0.2411; 0.5055 0.7541 0.5089; 0.3269 0.6716 0.7546; 0.5014 0.9161 0.7580; 0.6687 0.0014 0.9983; 0.8332 0.2498 0.9985; 0.6709 0.1634 0.2490; 0.8372 0.4113 0.2507; 0.6756 0.9954 0.4969; 0.8334 0.2480 0.4982; 0.6678 0.1575 0.7449; 0.8391 0.4148 0.7508; 0.6705 0.4992 0.0046; 0.8373 0.7532 0.9946; 0.8396 0.9212 0.2474; 0.6780 0.4963 0.5059; 0.8374 0.7501 0.5089; 0.6713 0.6690 0.7489; 0.8361 0.9172 0.7502", "Y": "0.3365 0.0007 0.4989; 0.5008 0.4063 0.7601; 0.3322 0.5015 0.4859; 0.6649 0.6731 0.2566", "N": "0.0007 0.0061 0.1837; 0.1639 0.2522 0.1821; 0.9978 0.1630 0.4370; 0.1382 0.4080 0.4261; 0.0004 0.0012 0.6862; 0.1674 0.2504 0.6877; 0.9995 0.1677 0.9341; 0.1655 0.4179 0.9423; 0.9966 0.5024 0.1843; 0.1629 0.7509 0.1842; 0.9975 0.6632 0.4374; 0.1437 0.9116 0.4259; 0.0003 0.4989 0.6871; 0.1631 0.7533 0.6859; 0.0008 0.6656 0.9343; 0.1630 0.9165 0.9429; 0.3295 0.0043 0.1907; 0.5023 0.2421 0.1902; 0.3298 0.1921 0.4258; 0.5293 0.4073 0.4301; 0.3292 0.9934 0.7135; 0.4969 0.2199 0.6717; 0.3335 0.1697 0.9401; 0.4968 0.4168 0.9718; 0.3326 0.5031 0.2041; 0.4791 0.7625 0.1719; 0.3350 0.6977 0.4302; 0.5268 0.9065 0.4229; 0.3158 0.5094 0.6983; 0.4978 0.7508 0.6952; 0.3296 0.6671 0.9397; 0.5018 0.9198 0.9406; 0.6708 0.9998 0.1828; 0.8358 0.2471 0.1856; 0.6726 0.1595 0.4342; 0.8347 0.4127 0.4365; 0.6682 0.9923 0.6848; 0.8314 0.2483 0.6859; 0.6650 0.1685 0.9334; 0.8336 0.4153 0.9358; 0.6736 0.4842 0.1837; 0.8541 0.7622 0.1763; 0.6693 0.6643 0.4697; 0.8358 0.9114 0.4352; 0.6856 0.5055 0.6876; 0.8391 0.7526 0.6932; 0.6672 0.6667 0.9399; 0.8338 0.9199 0.9342"}}, "run_times": ["one phase's search with PET-MAD, and its r²SCAN+rVV10 relaxations in our DFT code (96 atoms): 152 s on 4 vCPUs (AMD EPYC).", "one phase's search with PET-MAD, and its r²SCAN+rVV10 relaxations in our DFT code (96 atoms): 111 s on 8 vCPUs (AMD EPYC).", "one phase's r²SCAN+rVV10 relaxations in our DFT code as a clamped film, with starts and steps from PET-MAD (96 atoms): 234 s on 8 vCPUs (Intel Xeon).", "r²SCAN+rVV10 relaxations and responses to fields and strains, for 1 phase, in our DFT code (96 atoms): 3,330 s on 8 vCPUs (Intel Xeon).", "the phases relaxed again in r²SCAN, in our DFT code, with steps from PET-MAD (96 atoms): 117 s on 8 vCPUs (Intel Xeon).", "r²SCAN relaxations and responses to fields and strains, for 1 phase, in our DFT code (96 atoms): 1,027 s on 16 vCPUs (Intel Xeon).", "the phases relaxed again in PBEsol, in our DFT code, with steps from PET-MAD (96 atoms): 100 s on 8 vCPUs (Intel Xeon).", "PBEsol relaxations and responses to fields and strains, for 1 phase, in our DFT code (96 atoms): 523 s on 16 vCPUs (Intel Xeon).", "the phases relaxed again in LDA, in our DFT code, with steps from PET-MAD (96 atoms): 142 s on 8 vCPUs (Intel Xeon).", "LDA relaxations and responses to fields and strains, for 1 phase, in our DFT code (96 atoms): 251 s on 16 vCPUs (AMD EPYC).", "HSE06 single points in our DFT code, with a search for lower electronic states (96 atoms): 131 s on 16 vCPUs (Intel Xeon)."]}